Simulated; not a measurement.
{"formula": "Ba2Pt3In5", "space_group": "Ibam", "property": "plasma frequency and Fermi velocity", "method": {"name": "r²SCAN", "program": "The DFT code and BoltzTraP2 26.3.1", "known_error": "In our tests on 28 metals, its plasma frequencies missed the measured ones by 13% in the median and were mostly too high, most of all in the magnets Fe and FeSn, at 1.7 and 2.6 times the measured."}, "notes": ["BoltzTraP2 interpolated the bands from 4426 irreducible k-points. The sums over the Fermi surface are at 300 K, without spin–orbit coupling. The plasma frequency is Drude's, unscreened. All electrons are taken to have one mean free path λ, which isn't calculated. Correlations that make electrons heavier are left out."], "structure": {"cell": {"a": 10.896, "b": 14.095, "c": 6.747}, "sites": [["Ba", "8j", 0.2349, 0.1209, 0], ["Pt", "4a", 0, 0, 0.25], ["Pt", "8j", 0.1322, 0.3841, 0], ["In", "4b", 0.5, 0, 0.25], ["In", "8g", 0, 0.2731, 0.25], ["In", "8j", 0.1213, 0.879, 0]], "relaxed_in": "r²SCAN", "starting_structure": "a calculated one from the Alexandria database"}, "values": {"plasma_frequency_eV": 3.33, "rms_fermi_velocity_1e5_m_per_s": 4.68, "resistivity_times_mean_free_path_1e-16_ohm_m2": 22.4, "lowest_plasma_frequency_eV": 2.79, "highest_plasma_frequency_eV": 3.76, "resistivity_times_mean_free_path_along_best_axis_1e-16_ohm_m2": 16.4, "resistivity_times_mean_free_path_along_worst_axis_1e-16_ohm_m2": 33.1}, "ground_state": {"method": "r²SCAN", "program": "dft", "energy_above_hull_meV_per_atom": 44, "magnetic_order": "none"}, "notes_on_the_results": {"notes": ["The plasma frequency is 3.76 eV along c, 3.37 along b and 2.79 along a, with a root mean square of 3.33. On their own k-mesh, these sums have 0.50 states per eV and atom at the Fermi level.", "The resistivity times λ is 16.4 × 10⁻¹⁶ Ω m² along c, 23.4 along b and 33.1 along a, with a harmonic mean of 22.4."]}, "run_times": {"this_property": ["r²SCAN single point with band energies, 16 runs (20 atoms, 96 k-points): from 29 s (bands at 38 k-points) to 5.9 min (bands at 704 k-points) on 16 vCPUs (Intel Xeon), summing to 33 min.", "BoltzTraP2, band interpolation and Boltzmann transport, 5 runs (20 atoms, 9 bands): from 3 s (38 irreducible k-points) to 12 s (1,408 irreducible k-points) on 4 vCPUs (AMD EPYC), summing to 25 s.", "BoltzTraP2, band interpolation and Boltzmann transport (20 atoms, 9 bands, 4,426 irreducible k-points): 55 s on 32 vCPUs (AMD EPYC).", "Together these used 9.3 vCPU-hours."]}}